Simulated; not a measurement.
{"material": "amorphous SiO₂/largely crystalline HfO₂ with an oxide layer of 50% Ca and 50% Zr", "family": "dipole layers between amorphous silica and largely crystalline hafnia", "design": {"dopant": "Zr", "codopant": "Ca", "share": 50}, "added_cations_1e14_per_cm2": {"Ca": 3.63, "Zr": 3.63}, "method": "Learned potentials made this structure. NEP89 quenched the two films, and PET-MAD relaxed them, and then, with every mass set to 25 u, melted the middle of the stack at 5000 K, held it at 3200 K for 4.5 ps, cooled it to 1400 K in 9 ps and then to 100 K, and relaxed it. r²SCAN at 500 eV (PAW, Γ point, dipole correction) then relaxed it for up to 12 steps, towards 0.12 eV/Å. Atoms tagged 0 stayed where the potentials put them, and those tagged 2 moved as one body. The undoped stacks' and crystalline oxides' values were calculated beforehand in the DFT code, with the same PAW files. A threshold shift is the vacuum step of a blank, which is the same stack with a layer of HfO₂, less this stack's.", "check_against_measurements": "This method missed its check: for six elements, differences between mean shifts were 0.32 V off, where 0.25 was allowed and predicting no change gives 0.44. That supports a large change's direction, and not its size. The other quantities are unchecked. No measured shift was compared for Ca. No measured shift was compared for Zr.", "limits": "There is no silicon channel, gate metal or fixed charge, and the layer was put at the interface by hand. The potentials have no explicit long-range electrostatics. PET-MAD's energies favour large dipoles more than r²SCAN's do, so it probably exaggerates differences between layers. The slab's free faces can set its gap. The melt's height is fixed by an assumed volume for each oxide, which the added thickness mostly repeats.", "note": "This is one small glass. Its step scatters from glass to glass by 0.6 to 1.2 V, depending on the layer, so only the mean of many is a prediction. A state's shares are as the DFT code divides it among the atoms, and another division would give other shares.", "zero_of_the_shifts": "The blank only adds HfO₂ to HfO₂, which should shift nothing, yet its vacuum step lies 0.26 ± 0.05 V from that of the stack with no layer, for an unknown cause. So the zero of these shifts is unsure by about that much, and those from the blank were mostly more negative than the measured ones.", "threshold_shift_of_all_cells_V": {"mean": -0.482, "standard_error": 0.075, "cells": 127, "mean_from_the_stack_with_no_layer": -0.213}, "r2SCAN": {"vacuum_step_hafnia_less_silica_eV": -0.834, "slab_gap_eV": 4.039, "highest_filled_state_shares": {"O": 0.95, "Si": 0.0, "Hf": 0.04, "Zr": 0.0, "Ca": 0.0}, "lowest_empty_state_shares": {"O": 0.37, "Si": 0.02, "Hf": 0.3, "Zr": 0.31, "Ca": 0.0}, "threshold_shift_V": -0.588, "largest_force_left_eV_per_angstrom": 0.075, "dopants": {"Ca": {"effective_coordination_number": 4.87, "oxygen_bond_angstrom": 2.357, "share_of_its_oxygens_on_Si": 0.21, "share_of_its_oxygens_on_Hf": 0.74}, "Zr": {"effective_coordination_number": 4.61, "oxygen_bond_angstrom": 2.042, "share_of_its_oxygens_on_Si": 0.53, "share_of_its_oxygens_on_Hf": 0.53}}, "Si_O_Si_bridges": 41, "oxygens_on_one_Si": 15, "O_O_bonds": 0}, "structure_from_the_learned_potentials": {"cell_angstrom": [10.5, 10.5, 29.0], "elements": "O O Si O O O O O O Si Si O Si Si Si O O O Si O O O Si O O O Si Si O O Si O O O Si O Si O O Si O O O O O Si O Si O Si Si O O Si Si Si O O O O O Si O O O O Si Si O O O O Hf Hf O Hf O O Hf O Hf O O Hf Hf O Hf O Hf O O O O O O Hf O O O O O Hf O Hf O O Hf Hf O O Hf O O O O O O O O O Hf O O O O Hf O O Hf Hf Hf O O Hf O Hf Hf O O O O O Hf O Zr Ca Zr O Ca O O O O O O Ca O Zr Ca O O O O Zr", "tags": "10000100011111010100010000011110100100011101110110011100100100010010101011121212111122212122221111112211112121212221212212112212111122222222112211111111111111111111", "positions_angstrom": [[5.383, 4.553, 10.197], [2.27, 1.735, 8.437], [4.449, 5.534, 6.239], [8.019, 7.15, 5.247], [8.524, 3.012, 6.471], [9.961, 5.102, 10.509], [5.318, 6.712, 5.499], [0.569, 9.319, 8.687], [6.514, 10.289, 7.737], [2.06, 1.85, 10.079], [9.421, 8.236, 11.624], [5.667, 8.887, 9.676], [0.851, 0.101, 12.455], [3.143, 8.854, 14.0], [6.81, 8.898, 8.555], [0.163, 1.197, 13.461], [5.598, 1.404, 5.874], [8.308, 9.072, 9.185], [6.651, 0.181, 6.139], [6.735, 7.722, 7.445], [9.37, 0.597, 7.89], [3.806, 1.416, 13.342], [8.494, 4.187, 7.584], [1.124, 5.967, 8.362], [9.398, 8.479, 6.938], [2.342, 7.92, 7.216], [1.857, 1.486, 6.849], [9.933, 3.528, 10.175], [3.551, 2.106, 10.744], [10.164, 9.624, 11.944], [1.536, 3.467, 16.371], [7.057, 4.287, 8.284], [5.941, 0.946, 11.88], [2.818, 5.676, 6.145], [5.484, 4.293, 8.629], [1.77, 6.008, 10.941], [4.62, 2.615, 6.372], [8.17, 0.663, 5.702], [8.886, 5.684, 7.168], [4.088, 9.14, 9.988], [7.795, 8.58, 11.855], [10.141, 7.545, 10.309], [1.88, 10.378, 6.617], [6.726, 5.951, 12.208], [0.96, 3.013, 10.334], [0.515, 6.196, 9.936], [4.791, 5.529, 7.835], [3.048, 6.764, 11.563], [3.969, 10.098, 11.266], [1.972, 9.331, 7.851], [1.638, 6.504, 6.896], [8.778, 2.757, 11.02], [1.928, 9.853, 13.391], [5.518, 4.975, 11.758], [9.27, 1.555, 6.567], [6.573, 7.714, 5.825], [9.619, 7.201, 12.853], [0.367, 1.914, 6.29], [4.869, 4.063, 5.64], [1.583, 4.765, 17.353], [4.868, 2.918, 7.973], [9.285, 6.987, 6.285], [3.149, 9.836, 8.843], [3.156, 9.952, 15.503], [9.59, 3.572, 8.612], [6.321, 9.27, 5.352], [4.271, 1.101, 11.827], [9.541, 9.507, 8.194], [1.461, 0.667, 11.048], [3.066, 2.214, 6.052], [2.579, 7.668, 12.784], [0.346, 6.641, 5.894], [6.552, 1.528, 17.521], [1.573, 4.807, 19.43], [8.052, 2.436, 16.377], [3.204, 0.686, 22.216], [6.691, 0.394, 20.108], [8.454, 9.778, 21.737], [4.848, 10.045, 19.638], [6.703, 7.373, 23.75], [4.927, 4.028, 19.656], [0.051, 3.234, 15.712], [0.189, 0.47, 19.997], [8.101, 9.386, 19.373], [10.204, 5.934, 22.227], [3.2, 4.56, 23.701], [8.457, 3.269, 23.324], [0.486, 7.727, 16.415], [4.955, 8.521, 23.321], [10.314, 5.732, 19.942], [1.455, 7.05, 21.935], [4.952, 1.805, 21.93], [4.954, 7.052, 21.932], [3.202, 9.81, 23.684], [8.924, 5.221, 17.66], [1.642, 1.586, 19.064], [5.261, 2.016, 15.984], [0.396, 3.142, 19.275], [9.96, 8.459, 19.615], [6.453, 2.928, 18.93], [10.202, 7.372, 23.75], [3.204, 5.933, 22.227], [3.134, 0.597, 20.13], [1.397, 9.057, 19.8], [3.035, 3.194, 19.483], [8.245, 7.93, 17.884], [6.703, 5.936, 22.224], [2.379, 8.413, 16.925], [10.208, 2.12, 23.744], [6.199, 8.461, 19.322], [8.454, 8.524, 23.322], [3.525, 8.483, 19.814], [8.459, 4.528, 21.744], [1.458, 1.804, 21.925], [1.449, 9.776, 21.737], [4.741, 5.134, 18.044], [6.706, 9.816, 23.693], [6.265, 5.699, 20.071], [4.959, 9.777, 21.738], [10.209, 4.562, 23.701], [9.98, 6.994, 18.088], [3.204, 2.116, 23.75], [7.864, 0.008, 17.734], [4.745, 9.091, 13.594], [4.949, 4.526, 21.745], [4.953, 3.269, 23.325], [1.808, 10.012, 18.092], [6.704, 4.563, 23.695], [9.333, 1.871, 14.785], [4.776, 6.936, 19.194], [6.616, 9.666, 13.058], [3.338, 5.73, 20.144], [8.452, 7.053, 21.933], [10.206, 0.685, 22.217], [6.704, 2.122, 23.746], [1.454, 8.52, 23.322], [6.704, 0.687, 22.218], [3.206, 7.37, 23.753], [10.203, 9.814, 23.692], [8.455, 1.804, 21.93], [9.25, 5.779, 14.858], [5.122, 0.1, 17.76], [1.457, 3.269, 23.323], [1.454, 4.525, 21.742], [7.78, 6.683, 13.757], [4.288, 5.551, 15.927], [8.225, 4.538, 15.975], [8.442, 3.324, 13.881], [8.724, 3.966, 19.564], [2.755, 3.588, 15.28], [7.217, 8.456, 14.55], [2.851, 7.564, 15.091], [7.781, 0.755, 13.709], [6.658, 5.602, 15.274], [4.317, 7.608, 17.294], [6.411, 8.684, 16.764], [3.604, 7.65, 10.334], [3.531, 1.523, 15.332], [0.743, 6.799, 14.356], [1.577, 7.313, 18.621], [4.106, 5.671, 12.145], [5.817, 3.582, 12.532], [1.977, 1.994, 17.016], [7.384, 2.407, 12.396]]}, "structure_after_r2SCAN": {"cell_angstrom": [10.5, 10.5, 29.0], "elements": "O O Si O O O O O O Si Si O Si Si Si O O O Si O O O Si O O O Si Si O O Si O O O Si O Si O O Si O O O O O Si O Si O Si Si O O Si Si Si O O O O O Si O O O O Si Si O O O O Hf Hf O Hf O O Hf O Hf O O Hf Hf O Hf O Hf O O O O O O Hf O O O O O Hf O Hf O O Hf Hf O O Hf O O O O O O O O O Hf O O O O Hf O O Hf Hf Hf O O Hf O Hf Hf O O O O O Hf O Zr Ca Zr O Ca O O O O O O Ca O Zr Ca O O O O Zr", "tags": "10000100011111010100010000011110100100011101110110011100100100010010101011121212111122212122221111112211112121212221212212112212111122222222112211111111111111111111", "positions_angstrom": [[5.37, 4.486, 10.194], [2.27, 1.735, 8.437], [4.449, 5.534, 6.239], [8.019, 7.15, 5.247], [8.524, 3.012, 6.471], [10.005, 5.048, 10.536], [5.318, 6.712, 5.499], [0.569, 9.319, 8.687], [6.514, 10.289, 7.737], [2.105, 1.82, 10.073], [9.532, 8.159, 11.565], [5.681, 8.863, 9.676], [0.967, 0.0, 12.38], [3.273, 8.717, 13.845], [6.81, 8.898, 8.555], [0.258, 1.096, 13.343], [5.598, 1.404, 5.874], [8.311, 9.07, 9.172], [6.651, 0.181, 6.139], [6.735, 7.722, 7.445], [9.37, 0.597, 7.89], [3.976, 1.292, 13.273], [8.494, 4.187, 7.584], [1.124, 5.967, 8.362], [9.398, 8.479, 6.938], [2.342, 7.92, 7.216], [1.857, 1.486, 6.849], [9.963, 3.479, 10.169], [3.607, 2.06, 10.713], [10.274, 9.539, 11.862], [1.716, 3.215, 16.171], [7.057, 4.287, 8.284], [6.024, 0.856, 11.721], [2.818, 5.676, 6.145], [5.484, 4.293, 8.629], [1.854, 5.862, 10.888], [4.62, 2.615, 6.372], [8.17, 0.663, 5.702], [8.886, 5.684, 7.168], [4.09, 9.083, 9.947], [7.908, 8.463, 11.736], [10.225, 7.481, 10.239], [1.88, 10.378, 6.617], [6.844, 5.845, 12.103], [0.99, 2.97, 10.334], [0.568, 6.116, 9.932], [4.791, 5.529, 7.835], [3.117, 6.684, 11.457], [3.97, 10.032, 11.219], [1.972, 9.331, 7.851], [1.638, 6.504, 6.896], [8.813, 2.682, 10.981], [2.055, 9.798, 13.336], [5.586, 4.906, 11.742], [9.27, 1.555, 6.567], [6.573, 7.714, 5.825], [9.76, 7.123, 12.779], [0.367, 1.914, 6.29], [4.869, 4.063, 5.64], [1.775, 4.498, 17.17], [4.868, 2.918, 7.973], [9.285, 6.987, 6.285], [3.149, 9.836, 8.843], [3.386, 9.704, 15.355], [9.59, 3.572, 8.612], [6.321, 9.27, 5.352], [4.362, 1.019, 11.741], [9.541, 9.507, 8.194], [1.528, 0.596, 10.972], [3.066, 2.214, 6.052], [2.589, 7.649, 12.596], [0.346, 6.641, 5.894], [6.822, 1.216, 17.368], [1.848, 4.456, 19.236], [8.262, 2.262, 16.302], [3.514, 0.312, 21.977], [6.995, 0.04, 19.854], [8.764, 9.404, 21.498], [5.142, 9.694, 19.41], [7.013, 6.999, 23.512], [5.191, 3.693, 19.43], [0.231, 3.027, 15.52], [0.466, 0.117, 19.783], [8.421, 9.065, 19.107], [10.514, 5.56, 21.988], [3.51, 4.186, 23.462], [8.768, 2.895, 23.085], [0.756, 7.428, 16.217], [5.266, 8.147, 23.083], [10.607, 5.393, 19.73], [1.766, 6.676, 21.696], [5.263, 1.431, 21.692], [5.265, 6.678, 21.694], [3.512, 9.436, 23.445], [9.158, 4.954, 17.475], [1.909, 1.247, 18.854], [5.505, 1.78, 15.86], [0.667, 2.802, 19.067], [10.253, 8.121, 19.394], [6.72, 2.58, 18.794], [10.513, 6.998, 23.511], [3.514, 5.559, 21.989], [3.423, 0.233, 19.89], [1.696, 8.717, 19.572], [3.311, 2.84, 19.229], [8.564, 7.652, 17.619], [7.013, 5.562, 21.986], [2.652, 8.104, 16.716], [10.518, 1.746, 23.505], [6.495, 8.123, 19.037], [8.764, 8.15, 23.083], [3.83, 8.135, 19.568], [8.769, 4.154, 21.506], [1.768, 1.43, 21.686], [1.76, 9.402, 21.498], [5.047, 4.791, 17.8], [7.016, 9.442, 23.455], [6.556, 5.352, 19.828], [5.27, 9.403, 21.499], [10.519, 4.188, 23.463], [10.277, 6.673, 17.877], [3.514, 1.742, 23.512], [8.17, -0.27, 17.48], [4.864, 8.927, 13.367], [5.26, 4.152, 21.506], [5.264, 2.895, 23.087], [2.073, 9.709, 17.872], [7.015, 4.189, 23.457], [9.441, 1.679, 14.68], [5.079, 6.585, 18.952], [6.717, 9.54, 12.918], [3.646, 5.371, 19.903], [8.763, 6.679, 21.694], [10.516, 0.311, 21.979], [7.014, 1.748, 23.508], [1.764, 8.146, 23.083], [7.014, 0.313, 21.98], [3.517, 6.996, 23.514], [10.514, 9.44, 23.454], [8.766, 1.43, 21.692], [9.402, 5.6, 14.697], [5.394, -0.235, 17.526], [1.767, 2.895, 23.084], [1.764, 4.151, 21.503], [7.931, 6.557, 13.647], [4.512, 5.268, 15.711], [8.373, 4.358, 15.807], [8.53, 3.168, 13.825], [8.994, 3.631, 19.322], [2.968, 3.345, 15.124], [7.353, 8.339, 14.392], [3.066, 7.34, 14.854], [7.849, 0.634, 13.592], [6.828, 5.49, 15.142], [4.568, 7.266, 17.061], [6.648, 8.374, 16.578], [3.626, 7.564, 10.199], [3.75, 1.29, 15.254], [0.929, 6.549, 14.165], [1.868, 6.993, 18.407], [4.201, 5.668, 12.127], [5.853, 3.516, 12.533], [2.151, 1.73, 16.806], [7.42, 2.32, 12.346]]}, "run_times": ["melt and quench of 2 cells with the learned potential PET-MAD, 64 runs (164 atoms): 1,963 to 5,732 s each on 4 vCPUs (AMD EPYC, Intel Xeon).", "r²SCAN relaxation, 127 runs (164 atoms): 104 to 916 s each on 16 vCPUs (AMD EPYC, Intel Xeon).", "HSE06 single point, 4 runs (164 atoms): 477 to 692 s each on 16 vCPUs (AMD EPYC, Intel Xeon)."]}